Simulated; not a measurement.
{"formula": "Sr2TaMoO6", "space_group": "P2_1/c", "property": "magnetic ordering temperature, exchange couplings and magnons", "method": {"name": "r²SCAN linear response, with a classical Monte Carlo", "program": "The DFT code and UppASD 6.0.2", "known_error": "On insulators it came within a fifth of the measured ordering temperature for 10 of 16 in our first test, but within a quarter for only 3 of 11 in a second, where it gave 0.5 to 5 times the measured one."}, "notes": ["These values belong to the calculated collinear order, which may well not be the real one, and another order would have others.", "The spins are turned slightly, with all the electrons free to relax, and the energy is mapped on E = −Σ J e·e over pairs of unit vectors, so a positive J favours parallel spins.", "The response is on a k-mesh of 96 points, with 212 empty bands and a smearing of 0.05 eV.", "The response leaves out the U with which the crystal was relaxed.", "The model leaves out anisotropy, which can hold a collinear order against a small gain.", "The Curie–Weiss temperature is much rougher than an ordering temperature, and can have the wrong sign where couplings compete.", "A coupling's neighbours are the number of such pairs that an atom of its first site has, on average.", "With the same couplings, quantum spins S would have mean-field and Curie–Weiss temperatures (S + 1)/S times as large as these classical ones.", "The values leave out spin–orbit coupling.", "The remaining notes are on the crystal's structure and ground state.", "The gap in r²SCAN+U may be too narrow, but a U on Mo or W can also open a gap in a crystal that is really a metal.", "r²SCAN+U can choose the wrong magnetic order, or give one to a crystal that really has none."], "caution": "Some of these results are doubtful; see the notes after them.", "structure": {"cell": {"a": 5.705, "b": 5.709, "c": 9.873, "beta": 125.22}, "sites": [["Sr", "4e", 0.2466, 0.0238, 0.7504], ["Ta", "2a", 0, 0, 0], ["Mo", "2d", 0.5, 0, 0.5], ["O", "4e", 0.1783, 0.2262, 0.4682], ["O", "4e", 0.2426, 0.7113, 0.4698], ["O", "4e", 0.3016, 0.0113, 0.2421]], "relaxed_in": "r²SCAN+U (U = 2.7 eV on Mo)", "starting_structure": "a calculated one from the Alexandria database"}, "values": {"neel_temperature_K": null, "mean_field_temperature_K": null, "curie_weiss_temperature_K": -428, "model_keeps_the_order": false, "magnon_bandwidth_meV": null, "mean_spins_with_what_they_induce_μB": {"Mo": 2.87}, "chief_couplings": [{"pair": "Mo–Mo", "distance_Å": 5.71, "neighbours": 4, "spins": "parallel", "J_meV": -12.4}, {"pair": "Mo–Mo", "distance_Å": 5.71, "neighbours": 8, "spins": "opposed", "J_meV": -7.6}, {"pair": "Mo–Mo", "distance_Å": 8.07, "neighbours": 2, "spins": "parallel", "J_meV": 0.09}, {"pair": "Mo–Mo", "distance_Å": 8.07, "neighbours": 2, "spins": "parallel", "J_meV": -0.06}, {"pair": "Mo–Mo", "distance_Å": 8.07, "neighbours": 2, "spins": "parallel", "J_meV": 0.05}, {"pair": "Mo–Mo", "distance_Å": 9.88, "neighbours": 24, "spins": "67% opposed", "J_meV": {"from": -0.11, "to": -0.05}}]}, "ground_state": {"method": "r²SCAN+U", "program": "dft", "energy_above_hull_meV_per_atom": 0, "magnetic_order": "antiferromagnetic"}, "notes_on_the_results": {"notes": ["In this calculation it is an insulator.", "All of one atom's couplings add up to: Mo +12.2 meV. In such a sum each counts as positive where it favours this order. The model fades them out between 7 and 14 Å, and each sum is of the faded ones, though the chief couplings are given whole. In the model, parallel spins lie 61 meV per spin above this order, with the structure held.", "Cooled in UppASD, the model ends in another collinear order, 19 meV per spin below this order. That gain is 76.0% of the cooled state's energy. In that state the Mo–Mo pairs at 5.71 Å that are parallel in this order have a mean cosine of −1.00, and the Mo–Mo pairs at 5.71 Å that are opposed in this order have a mean cosine of 0.00.", "In a classical Monte Carlo (UppASD) the cooled state orders at 99 K, against 197 K in mean field. Since that state isn't the collinear order that was calculated, neither of its temperatures is given as a value. Couplings from small turns may not hold so far from the calculated order, so they suggest only that turning some spins would lower it.", "The remaining notes are on the crystal's structure and ground state.", "The lowest calculated mixture of competing phases rests on the fitted energy of Mo, with which that metal's compounds are usually off by 0.1 eV for each of its atoms, and seldom by over 0.3. Alloys and other metal-rich compounds of Mo are left out in r²SCAN+U, and one of them might lower the mixture."]}, "run_times": {"this_property": ["r²SCAN single point (20 atoms, 60 k-points, spin-polarised, light settings): 10 s on 16 vCPUs (AMD EPYC).", "r²SCAN single point with exchange couplings (20 atoms, 96 k-points, spin-polarised): 6.1 min on 16 vCPUs (AMD EPYC).", "UppASD, classical Heisenberg Monte Carlo temperature scan with the model's ground state (2 spins and 86 couplings per cell, supercells of some thousands of spins): 44 s on 16 vCPUs (AMD EPYC).", "Together these used 1.9 vCPU-hours."]}}